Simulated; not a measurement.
{"formula": "Sr2H3Br", "space_group": "P-3m1", "property": "band gap", "method": {"name": "HSE06, without phonons or spin–orbit coupling, but for the values that name the coupling", "program": "dft", "known_error": "In our tests on 150 semiconductors to which it gave 1 to 4 eV, HSE06 missed the measured gap by 0.3 eV on average, and was up to about 1 eV too narrow in ionic ones."}, "structure": {"cell": {"a": 4.164, "c": 7.223}, "sites": [["Sr", "2d", "1/3", "2/3", 0.1913], ["H", "1a", 0, 0, 0], ["H", "2d", "1/3", "2/3", 0.8481], ["Br", "1b", 0, 0, 0.5]], "relaxed_in": "r²SCAN", "starting_structure": "a calculated one, made by putting other elements into a structure from the Materials Project or the Crystallography Open Database and relaxing it with the learned potential PET-OMat"}, "values": {"band_gap_eV": 3.03, "gap_type": "indirect", "valence_top_at": "A", "conduction_bottom_at": "L", "least_direct_gap_eV": 3.06, "least_direct_gap_at": "A", "band_gap_with_spin_orbit_eV": 3.03}, "ground_state": {"method": "r²SCAN", "program": "dft", "energy_above_hull_meV_per_atom": 5, "band_gap_eV": 2.62, "magnetic_order": "none"}, "notes_on_the_results": {"notes": ["Spin–orbit coupling doesn't change the gap in r²SCAN on this structure, and so is taken not to change HSE06's."]}, "run_times": {"this_property": ["HSE06 single point with band energies (6 atoms, 144 k-points, bands at 1 k-point): 11 s on 16 vCPUs (AMD EPYC).", "r²SCAN+SOC single point with band energies (6 atoms, 144 k-points, with a search for the band edges over many further k-points): 8 s on 16 vCPUs (AMD EPYC).", "Together these used 5.1 vCPU-minutes.", "Of these, the runs added for a study of the band edges with spin–orbit coupling (methods run: r²SCAN+SOC) used 2.1 vCPU-minutes.", "A calculation may also rest on runs that weren't added for it."]}}